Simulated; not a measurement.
{"material": "amorphous SiO₂/largely crystalline HfO₂ with an oxide layer of 75% Al and 25% Sc", "family": "dipole layers between amorphous silica and largely crystalline hafnia", "design": {"dopant": "Sc", "codopant": "Al", "share": 75}, "added_cations_1e14_per_cm2": {"Al": 5.44, "Sc": 1.81}, "method": "Learned potentials made this structure. NEP89 quenched the two films, and PET-MAD relaxed them, and then, with every mass set to 25 u, melted the middle of the stack at 5000 K, held it at 3200 K for 4.5 ps, cooled it to 1400 K in 9 ps and then to 100 K, and relaxed it. r²SCAN at 500 eV (PAW, Γ point, dipole correction) then relaxed it for up to 12 steps, towards 0.12 eV/Å. Atoms tagged 0 stayed where the potentials put them, and those tagged 2 moved as one body. The undoped stacks' and crystalline oxides' values were calculated beforehand in the DFT code, with the same PAW files. A threshold shift is the vacuum step of a blank, which is the same stack with a layer of HfO₂, less this stack's.", "check_against_measurements": "This method missed its check: for six elements, differences between mean shifts were 0.32 V off, where 0.25 was allowed and predicting no change gives 0.44. That supports a large change's direction, and not its size. The other quantities are unchecked. Measured with Al alone, in other stacks: +40 mV for each 10¹⁴/cm² (Suarez-Segovia et al., IEEE Electron Device Letters), and +0.12 V for 0.56 nm of its oxide (Zheng et al., IEEE Transactions on Electron Devices, 2022). Measured with Sc alone, in other stacks: −0.05 V for a whole film of its oxide, with fixed charge taken out (Adachi et al., ECS Transactions 11(4), 157, 2007).", "limits": "There is no silicon channel, gate metal or fixed charge, and the layer was put at the interface by hand. The potentials have no explicit long-range electrostatics. PET-MAD's energies favour large dipoles more than r²SCAN's do, so it probably exaggerates differences between layers. The slab's free faces can set its gap. The melt's height is fixed by an assumed volume for each oxide, which the added thickness mostly repeats.", "note": "This is one small glass. Its step scatters from glass to glass by 0.6 to 1.2 V, depending on the layer, so only the mean of many is a prediction. A state's shares are as the DFT code divides it among the atoms, and another division would give other shares.", "zero_of_the_shifts": "The blank only adds HfO₂ to HfO₂, which should shift nothing, yet its vacuum step lies 0.26 ± 0.05 V from that of the stack with no layer, for an unknown cause. So the zero of these shifts is unsure by about that much, and those from the blank were mostly more negative than the measured ones.", "threshold_shift_of_all_cells_V": {"mean": 0.098, "standard_error": 0.076, "cells": 128, "mean_from_the_stack_with_no_layer": 0.363}, "r2SCAN": {"vacuum_step_hafnia_less_silica_eV": -0.731, "slab_gap_eV": 4.057, "highest_filled_state_shares": {"Si": 0.0, "O": 0.96, "Hf": 0.04, "Al": 0.0, "Sc": 0.0}, "lowest_empty_state_shares": {"Si": 0.01, "O": 0.46, "Hf": 0.4, "Al": 0.02, "Sc": 0.1}, "threshold_shift_V": -1.064, "largest_force_left_eV_per_angstrom": 0.099, "dopants": {"Al": {"effective_coordination_number": 4.37, "oxygen_bond_angstrom": 1.803, "share_of_its_oxygens_on_Si": 0.18, "share_of_its_oxygens_on_Hf": 0.82}, "Sc": {"effective_coordination_number": 4.16, "oxygen_bond_angstrom": 2.038, "share_of_its_oxygens_on_Si": 0.2, "share_of_its_oxygens_on_Hf": 0.8}}, "Si_O_Si_bridges": 45, "oxygens_on_one_Si": 6, "O_O_bonds": 0}, "structure_from_the_learned_potentials": {"cell_angstrom": [10.5, 10.5, 29.0], "elements": "Si O O Si O O Si O O O O O O O O O O O Si Si O Si O O O O Si Si O O Si O O Si Si O Si O Si Si O O O O Si Si O O O O O O O Si Si O O O Si Si Si O O Si O O O Si O O O Si O O O O Hf O O O O Hf O O O O Hf O O O O O O Hf O Hf O O Hf O O O O Hf Hf Hf Hf Hf O Hf Hf Hf Hf O Hf Hf Hf O Hf O O O O Hf O Hf O O O O O O O O O O Hf O O Hf O Hf O O Al Al O Sc O Al O O O Al Al O O Al O O Sc O O O", "tags": "00100110100011011001000010011011101100100111100001101101110010010111010111121121111211222212122221221222112121112122112211122111221212221122211211111111111111111111", "positions_angstrom": [[9.808, 4.388, 6.274], [6.827, 3.411, 8.068], [9.678, 6.668, 12.315], [0.954, 9.727, 6.722], [6.502, 7.398, 5.726], [5.016, 6.942, 10.087], [3.084, 4.576, 9.549], [2.878, 5.903, 8.63], [8.498, 7.596, 10.07], [0.759, 0.532, 5.736], [5.803, 4.938, 6.278], [9.678, 7.114, 7.73], [4.653, 3.92, 15.443], [4.387, 0.799, 11.738], [9.866, 4.404, 7.889], [3.006, 8.368, 9.371], [7.753, 7.848, 14.038], [4.779, 7.23, 7.563], [6.358, 0.833, 6.71], [8.766, 0.229, 11.428], [8.28, 4.0, 5.88], [10.03, 7.358, 6.166], [0.396, 3.266, 5.782], [7.738, 0.859, 7.608], [6.208, 4.67, 10.44], [0.888, 8.255, 6.04], [6.811, 3.658, 6.472], [9.674, 7.893, 11.134], [2.09, 9.984, 11.242], [4.859, 0.7, 7.426], [10.457, 4.061, 9.35], [2.837, 7.575, 11.893], [5.972, 2.458, 12.922], [3.263, 0.778, 7.86], [5.846, 3.491, 9.369], [3.703, 4.947, 11.043], [3.914, 7.117, 8.906], [10.159, 9.804, 7.744], [5.902, 1.448, 11.656], [6.037, 6.415, 6.921], [4.265, 3.652, 8.887], [0.254, 3.878, 12.373], [6.048, 2.115, 10.194], [1.582, 4.006, 9.498], [5.177, 5.733, 11.146], [0.844, 1.93, 6.587], [7.196, 6.24, 8.08], [6.655, 10.052, 5.729], [10.175, 5.834, 5.6], [1.875, 1.967, 11.593], [9.723, 5.149, 10.345], [2.39, 1.992, 7.15], [0.617, 7.982, 10.46], [2.916, 0.841, 11.019], [7.415, 8.677, 6.123], [9.776, 1.276, 12.199], [10.122, 2.684, 10.154], [3.179, 1.031, 9.443], [9.21, 0.554, 8.256], [8.287, 7.394, 8.498], [0.309, 2.41, 11.612], [6.299, 2.237, 5.865], [8.869, 8.301, 5.479], [2.159, 8.447, 10.751], [10.222, 1.77, 7.786], [8.24, 7.795, 17.474], [7.192, 0.439, 11.791], [6.327, 6.972, 13.954], [7.6, 8.695, 7.765], [8.99, 0.295, 9.83], [2.43, 9.941, 7.39], [9.6, 4.996, 11.964], [7.07, 3.308, 15.86], [9.54, 5.577, 18.586], [6.043, 7.716, 19.221], [6.209, 8.969, 23.51], [3.075, 5.173, 15.917], [2.827, 9.202, 14.459], [2.71, 8.972, 23.512], [3.506, 8.0, 18.952], [2.072, 3.484, 16.392], [5.705, 2.186, 14.826], [9.659, 2.936, 16.241], [4.455, 6.566, 21.508], [5.775, 6.322, 12.54], [9.686, 8.679, 15.508], [4.453, 2.568, 23.084], [9.707, 6.53, 23.469], [0.957, 9.291, 21.699], [2.707, 3.717, 23.521], [7.739, 2.374, 18.761], [6.204, 1.276, 23.455], [4.578, 5.647, 17.306], [2.707, 10.406, 21.978], [0.949, 1.32, 21.499], [6.209, 10.407, 21.982], [4.453, 1.316, 21.498], [8.367, 4.543, 12.866], [9.708, 10.41, 21.985], [9.709, 8.974, 23.516], [3.43, 10.233, 17.258], [4.458, 9.289, 21.693], [7.957, 1.32, 21.502], [4.459, 7.822, 23.088], [0.838, 1.366, 19.489], [7.674, 6.558, 19.052], [0.954, 2.568, 23.089], [10.273, 7.194, 17.116], [6.202, 3.717, 23.512], [1.917, 9.028, 18.405], [8.712, 3.701, 17.854], [1.544, 4.265, 18.451], [7.96, 7.823, 23.089], [0.268, 8.077, 18.806], [6.205, 5.157, 21.988], [2.706, 5.158, 21.994], [4.498, 6.27, 19.326], [1.512, 5.828, 17.19], [0.958, 7.824, 23.094], [9.705, 1.278, 23.459], [6.214, 5.296, 19.872], [2.308, 10.451, 19.804], [1.421, 8.408, 16.534], [9.707, 5.16, 21.995], [7.96, 6.568, 21.507], [4.526, 9.715, 15.467], [9.574, 0.365, 19.844], [6.424, 0.027, 19.794], [7.958, 4.043, 21.702], [7.961, 9.291, 21.696], [5.876, 9.218, 16.976], [2.707, 6.529, 23.465], [8.512, 0.344, 16.483], [2.703, 1.275, 23.45], [0.956, 4.044, 21.707], [6.21, 6.527, 23.459], [7.672, 9.211, 15.956], [6.678, 5.714, 14.948], [4.452, 4.04, 21.696], [7.955, 2.571, 23.089], [9.704, 3.719, 23.521], [2.404, 1.487, 16.621], [6.255, 0.187, 14.893], [0.953, 6.571, 21.511], [7.901, 0.981, 19.731], [5.98, 4.819, 16.348], [9.224, 9.235, 11.928], [5.119, 9.43, 18.778], [10.435, 3.19, 19.029], [10.005, 1.16, 16.282], [9.648, 6.025, 15.24], [0.715, 8.127, 13.724], [5.264, 7.989, 14.6], [2.449, 7.681, 13.562], [1.035, 9.327, 15.05], [0.692, 0.62, 17.608], [7.279, 5.168, 17.555], [9.579, 7.452, 14.126], [2.412, 2.4, 18.554], [3.929, 1.282, 15.283], [8.483, 4.47, 14.803], [2.792, 5.131, 19.744], [0.89, 0.644, 15.234], [2.788, 6.197, 14.364]]}, "structure_after_r2SCAN": {"cell_angstrom": [10.5, 10.5, 29.0], "elements": "Si O O Si O O Si O O O O O O O O O O O Si Si O Si O O O O Si Si O O Si O O Si Si O Si O Si Si O O O O Si Si O O O O O O O Si Si O O O Si Si Si O O Si O O O Si O O O Si O O O O Hf O O O O Hf O O O O Hf O O O O O O Hf O Hf O O Hf O O O O Hf Hf Hf Hf Hf O Hf Hf Hf Hf O Hf Hf Hf O Hf O O O O Hf O Hf O O O O O O O O O O Hf O O Hf O Hf O O Al Al O Sc O Al O O O Al Al O O Al O O Sc O O O", "tags": "00100110100011011001000010011011101100100111100001101101110010010111010111121121111211222212122221221222112121112122112211122111221212221122211211111111111111111111", "positions_angstrom": [[9.808, 4.388, 6.274], [6.827, 3.411, 8.068], [9.456, 6.546, 12.29], [0.954, 9.727, 6.722], [6.502, 7.398, 5.726], [4.997, 6.895, 10.089], [3.056, 4.554, 9.517], [2.878, 5.903, 8.63], [8.453, 7.568, 10.067], [0.759, 0.532, 5.736], [5.803, 4.938, 6.278], [9.678, 7.114, 7.73], [4.34, 3.638, 15.357], [4.33, 0.677, 11.693], [9.866, 4.404, 7.889], [2.973, 8.332, 9.407], [7.516, 7.613, 14.036], [4.779, 7.23, 7.563], [6.358, 0.833, 6.71], [8.719, 0.168, 11.413], [8.28, 4.0, 5.88], [10.03, 7.358, 6.166], [0.396, 3.266, 5.782], [7.738, 0.859, 7.608], [6.185, 4.623, 10.434], [0.888, 8.255, 6.04], [6.811, 3.658, 6.472], [9.599, 7.816, 11.173], [2.002, 9.921, 11.222], [4.859, 0.7, 7.426], [10.441, 4.019, 9.343], [2.741, 7.491, 11.923], [5.85, 2.309, 12.94], [3.263, 0.778, 7.86], [5.834, 3.452, 9.364], [3.643, 4.893, 11.019], [3.914, 7.117, 8.906], [10.159, 9.804, 7.744], [5.834, 1.358, 11.631], [6.037, 6.415, 6.921], [4.265, 3.652, 8.887], [0.176, 3.814, 12.374], [5.987, 2.068, 10.184], [1.564, 3.973, 9.452], [5.114, 5.654, 11.116], [0.844, 1.93, 6.587], [7.196, 6.24, 8.08], [6.655, 10.052, 5.729], [10.175, 5.834, 5.6], [1.83, 1.906, 11.601], [9.673, 5.076, 10.333], [2.39, 1.992, 7.15], [0.55, 7.879, 10.506], [2.849, 0.765, 11.006], [7.415, 8.677, 6.123], [9.714, 1.226, 12.184], [10.116, 2.633, 10.138], [3.131, 1.007, 9.439], [9.21, 0.554, 8.256], [8.287, 7.394, 8.498], [0.263, 2.352, 11.612], [6.299, 2.237, 5.865], [8.869, 8.301, 5.479], [2.092, 8.371, 10.775], [10.222, 1.77, 7.786], [7.895, 7.431, 17.413], [7.141, 0.374, 11.742], [6.106, 6.746, 13.979], [7.6, 8.695, 7.765], [8.977, 0.254, 9.82], [2.43, 9.941, 7.39], [9.476, 4.879, 11.938], [6.77, 3.02, 15.829], [9.152, 5.18, 18.484], [5.643, 7.312, 19.122], [5.76, 8.537, 23.447], [2.723, 4.845, 15.855], [2.559, 8.918, 14.508], [2.262, 8.54, 23.449], [3.112, 7.62, 18.919], [1.76, 3.129, 16.366], [5.409, 1.91, 14.803], [9.327, 2.589, 16.162], [4.006, 6.134, 21.444], [5.638, 6.182, 12.531], [9.412, 8.4, 15.497], [4.005, 2.136, 23.021], [9.258, 6.098, 23.406], [0.508, 8.859, 21.636], [2.258, 3.285, 23.458], [7.292, 1.988, 18.696], [5.756, 0.843, 23.392], [4.202, 5.342, 17.222], [2.259, 9.974, 21.915], [0.501, 0.888, 21.436], [5.76, 9.974, 21.919], [4.004, 0.884, 21.435], [8.224, 4.343, 12.764], [9.26, 9.978, 21.922], [9.26, 8.542, 23.453], [3.097, 9.894, 17.26], [4.009, 8.857, 21.63], [7.509, 0.887, 21.439], [4.01, 7.39, 23.025], [0.384, 0.986, 19.44], [7.274, 6.173, 19.011], [0.506, 2.136, 23.026], [9.933, 6.823, 17.09], [5.753, 3.285, 23.448], [1.542, 8.663, 18.374], [8.26, 3.295, 17.75], [1.101, 3.886, 18.365], [7.511, 7.39, 23.026], [-0.095, 7.692, 18.776], [5.757, 4.725, 21.924], [2.257, 4.726, 21.931], [4.081, 5.876, 19.278], [1.121, 5.452, 17.097], [0.509, 7.392, 23.03], [9.256, 0.846, 23.396], [5.786, 4.902, 19.809], [1.88, 10.081, 19.766], [1.106, 8.029, 16.511], [9.258, 4.728, 21.932], [7.512, 6.136, 21.443], [4.258, 9.467, 15.486], [9.129, -0.03, 19.769], [6.003, -0.378, 19.757], [7.509, 3.61, 21.638], [7.512, 8.859, 21.633], [5.585, 8.988, 16.981], [2.259, 6.097, 23.402], [8.192, 0.031, 16.476], [2.254, 0.843, 23.386], [0.508, 3.612, 21.644], [5.762, 6.094, 23.396], [7.374, 8.887, 15.967], [6.417, 5.434, 14.911], [4.004, 3.607, 21.633], [7.507, 2.139, 23.025], [9.256, 3.287, 23.458], [2.074, 1.138, 16.628], [5.959, -0.067, 14.843], [0.504, 6.139, 21.448], [7.462, 0.59, 19.667], [5.63, 4.541, 16.274], [9.155, 9.177, 11.935], [4.71, 9.045, 18.743], [9.984, 2.786, 18.929], [9.689, 0.821, 16.229], [9.347, 5.729, 15.147], [0.476, 7.854, 13.709], [5.038, 7.731, 14.647], [2.22, 7.432, 13.564], [0.758, 9.013, 15.066], [0.333, 0.226, 17.563], [6.871, 4.824, 17.52], [9.326, 7.208, 14.114], [1.978, 2.033, 18.54], [3.646, 1.009, 15.329], [8.196, 4.185, 14.71], [2.366, 4.732, 19.652], [0.598, 0.325, 15.202], [2.5, 5.913, 14.313]]}, "run_times": ["melt and quench of 2 cells with the learned potential PET-MAD, 64 runs (164 atoms): 2,439 to 7,395 s each on 4 vCPUs (AMD EPYC, Intel Xeon).", "r²SCAN relaxation, 128 runs (164 atoms): 96 to 941 s each on 16 vCPUs (AMD EPYC, Intel Xeon).", "HSE06 single point, 4 runs (164 atoms): 360 to 808 s each on 16 vCPUs (AMD EPYC, Intel Xeon)."]}